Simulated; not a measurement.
{"formula": "Ta5NbRu4", "space_group": "C2/m", "property": "Bader charges", "method": {"name": "r²SCAN, with Bader's analysis of the density", "program": "our DFT code", "known_error": "In our tests on over 100 crystals, our DFT code's and VASP's mean charges of an element differed by 0.01 e in the median, and by about 0.3 e at most, in perchlorates, where our DFT code's match a calculation with all the electrons."}, "notes": ["Sites are numbered by element in the order of the structure's list, and are given only where an element's atoms differ by 0.05 e or more.", "A Bader charge is not an oxidation state: in a salt it's usually smaller, and in an alloy it also counts how the atoms share the space.", "Our own script averages the atoms' charges, and gives any maximum of the density on a bond between two like atoms of a non-metal or metalloid to those atoms.", "Electrons between the atoms, as in an electride, count as an atom's unless the density has a maximum there.", "The values leave out spin–orbit coupling."], "structure": {"cell": {"a": 13.55, "b": 4.497, "c": 5.477, "beta": 105.66}, "sites": [["Ta", "2a", 0, 0, 0], ["Ta", "4i", 0.1997, 0, 0.2981], ["Ta", "4i", 0.401, 0, 0.1016], ["Nb", "2c", 0, 0, 0.5], ["Ru", "4i", 0.2038, 0, 0.8017], ["Ru", "4i", 0.3962, 0, 0.5907]], "relaxed_in": "r²SCAN", "starting_structure": "a calculated one from the Alexandria database"}, "values": {"mean_charges_e": {"Ta": 0.8, "Nb": 0.93, "Ru": -1.23}, "charges_of_unlike_sites_e": {"Ta1": -0.04, "Ta2": 1.09, "Ta3": 0.93}, "mean_basin_volumes_Å3": {"Ta": 14.6, "Nb": 13.8, "Ru": 18.5}}, "ground_state": {"method": "r²SCAN", "program": "our DFT code", "energy_above_hull_meV_per_atom": 55, "magnetic_order": "none"}, "run_times": {"this_property": ["Our DFT code, r²SCAN single point with Bader charges (10 atoms, 588 k-points): 15 s on 16 vCPUs (AMD EPYC)."]}}